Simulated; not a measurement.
{"title": "Diffusion of Si through Os, by vacancies", "series": ["Guests in Os, on the host's site", "Si in elemental metals, on the host's site"], "method": "Plane-wave PAW DFT in our DFT code, in a neutral periodic cell of the ideal crystal, of fixed size, at 0 K, with no zero-point energy or spin–orbit coupling. The learned potential PET-OMat-S 1.0 proposed starting structures, and gives none of the values. r²SCAN relaxed them with quicker settings: a 3×3×2 k-mesh, a smearing of 0.2 eV, coarser grids, larger cores for a host's late metals, and plane waves that fade out around 390 eV. r²SCAN's energies are single points at those structures, on a 6×6×5 mesh (interpolated from a coarser one) with that cutoff at 570 eV and a search for lower electronic and magnetic states, and are extrapolated from a smearing of 0.1 eV to none. PBEsol, RPBE and optB86b-vdW gave single points on the coarse mesh, with spin only where r²SCAN has moments and with those structures stretched to each one's own lattice, and take r²SCAN's correction for the mesh.", "search": "The potential found 7 forms and tried 26 paths between them. r²SCAN then made 8 relaxations, screened the saddles that could matter by single points, and made 3 climbing-image elastic bands, from bent starts. No saddle's vibrations were calculated. The search allows one vacancy, within 4.9 Å of the guest, and at most one host atom on a wrong site, so it leaves out clusters of vacancies. This is diffusion through the perfect lattice, while in a real film grain boundaries are often much faster.", "definitions": "The migration barrier is the highest saddle of the lowest path found on which the guest can travel without end, over the defect's lowest form. The pair has to travel as a whole, so the vacancy must also get round the guest, or leave it and come back. A binding energy is positive where the two attract. The activation energies are the highest saddle over the lone guest on its site, with and without the cost of making the vacancy, and hold at low temperature while few guests are paired. But where a vacancy costs less than the binding energy, most guests on these sites are paired in equilibrium, so the one with equilibrium vacancies counts from the pair, and equals the migration barrier. Clusters aren't allowed for. A guest that prefers another sort of site has to pay that difference too. A removed host atom joins the host. A relaxation volume is by how much the defect would swell the crystal at a fixed shape (which the bulk modulus also assumes), and directions are on the conventional cell's three axes.", "known_errors": "Against measurements, the main method's activation energies were 7% off on average (0.23 eV, and at worst 32% too low, for Pt in Pt) for self-diffusion in 9 metals, and 6% off on average (0.22 eV, and at worst 17% too high, for Al in Zr) for 14 solutes in Ni, W, Ti and Zr. Differences between guests in one host were off by 0.28 eV, which is 74% of their mean size, and 10 of the 11 over 0.3 eV had the right sign. That misses our mark for the differences. The barrier wasn't checked apart from the other terms. In tests, a final mesh 1.6 times as dense moved 9 barriers by 0.01 eV on average (0.4% of their size, and 0.03 eV at most), and 21 vacancies' formation energies by 0.03 eV on average (1.4% of their size, and 0.13 eV at most). Cells of twice the size moved 14 barriers by 0.09 eV on average (3.0% of their size, and 0.39 eV at most), and 12 vacancies' formation energies by 0.07 eV on average (2.3% of their size, and 0.29 eV at most). VASP in our DFT code's place moved 7 barriers by 0.01 eV on average (0.3% of their size, and 0.02 eV at most), and 4 vacancies' formation energies by 0.01 eV on average (0.3% of their size, and 0.02 eV at most). The search can miss a lower path or form. Of 53 routes that a test searched again, twice as hard and with other potentials, 4 ended with a saddle or a resting form over 0.1 eV lower, and 2 with one that much higher, by up to 23% of the barrier. Binding energies are less sure in proportion. The denser mesh moved 7 of them by 0.03 eV on average (9% of their size, and 0.06 eV at most), and the larger cells moved 10 by 0.04 eV (10%, and 0.14 eV at most).", "host": {"name": "Os", "structure": "hexagonal close-packed", "space_group": "P6_3/mmc (194)", "r²SCAN lattice constants, Å": [2.738, 2.738, 4.318], "r²SCAN bulk modulus, GPa": 427, "supercell": "96 sites, at least 10.95 Å from their images"}, "values": {"migration barrier, eV": {"r²SCAN": 2.59, "PBEsol": 2.66, "RPBE": 2.41, "optB86b-vdW": 2.48}, "vacancy's formation energy, eV": {"r²SCAN": 3.27, "PBEsol": 3.48, "RPBE": 3.08, "optB86b-vdW": 3.31}, "activation energy with equilibrium vacancies, eV": {"r²SCAN": 5.35, "PBEsol": 5.61, "RPBE": 4.99, "optB86b-vdW": 5.29}, "binding energy of the lowest pair, eV": {"r²SCAN": 0.52, "PBEsol": 0.52, "RPBE": 0.49, "optB86b-vdW": 0.5}, "activation energy at a fixed concentration of vacancies, eV": {"r²SCAN": 2.07, "PBEsol": 2.13, "RPBE": 1.92, "optB86b-vdW": 1.98}, "r²SCAN binding energy of a pair 4.71 Å apart, partly with the quicker settings, eV": 0.01, "the path's highest hop that moves the guest": {"in which": "the guest moves 2.5 Å", "its top over the lowest pair, eV": {"r²SCAN": 0.41, "PBEsol": 0.46, "RPBE": 0.37, "optB86b-vdW": 0.35}}, "directions": "That barrier is for travel within the (0 0 1) plane or any equivalent. A vacancy that goes further than 4.9 Å from the guest wasn't tried, and might open more directions at that barrier.", "migration barrier in all three dimensions (an upper bound), eV": {"r²SCAN": 2.63, "PBEsol": 2.71, "RPBE": 2.45, "optB86b-vdW": 2.52}, "agreement": "r²SCAN, PBEsol, RPBE and optB86b-vdW put the migration barrier from 2.41 to 2.66 eV, a spread of 10% of r²SCAN's value."}, "rates": {"about": "Each is log₁₀ of a rate in s⁻¹, as ν exp(−E/kT) with that functional's energy. ν is 3.1 THz, the frequency in a sine-shaped well of the limiting hop's r²SCAN height, length and mass. That leaves out the entropy and the number of equivalent hops, which can add two or more decades, and an error of 0.1 eV is 0.75 decades at 400 °C.", "one pair's passages over the highest saddle": {"100 °C": {"r²SCAN": -22.5, "PBEsol": -23.4, "RPBE": -20.0, "optB86b-vdW": -21.0}, "400 °C": {"r²SCAN": -6.9, "PBEsol": -7.4, "RPBE": -5.5, "optB86b-vdW": -6.1}, "800 °C": {"r²SCAN": 0.3, "PBEsol": 0.0, "RPBE": 1.2, "optB86b-vdW": 0.8}}, "one guest atom's, with equilibrium vacancies": {"100 °C": {"r²SCAN": -59.7, "PBEsol": -63.3, "RPBE": -54.9, "optB86b-vdW": -58.9}, "400 °C": {"r²SCAN": -27.5, "PBEsol": -29.5, "RPBE": -24.9, "optB86b-vdW": -27.1}, "800 °C": {"r²SCAN": -12.6, "PBEsol": -13.9, "RPBE": -11.0, "optB86b-vdW": -12.3}}}, "the lowest form, in r²SCAN": {"form": "The guest is on a site of Os, 0.09 Å from its centre. Empty site: Os (2.6 Å from the guest).", "guest's nearest atoms' distances, Å": {"Os": [2.63, 2.63, 2.66, 2.66, 2.72, 2.74, 2.74, 2.74, 2.74, 2.82, 2.82]}, "guest's Bader charge, e": 0.57, "guest's Bader volume, Å³": 11.6, "guest's moment, μB": 0.0, "relaxation volume, Å³": -5.2, "atoms around the guest (x y z from it, Å)": "Os -0.05 1.58 2.10; Os -1.39 -0.75 2.10; Os 2.66 0.01 -0.06; Os 1.32 -2.31 -0.06; Os 1.31 -0.76 -2.26; Os -0.06 1.60 -2.22; Os -1.42 -0.75 -2.22; Os 1.33 2.40 -0.05; Os -1.41 -2.35 -0.05; Os -1.45 2.42 -0.06; Os -2.82 0.04 -0.06"}, "the highest saddle, in r²SCAN": {"on a hop in which": "an atom of Os moves 2.68 Å", "that atom's nearest atoms' distances, Å": {"Si": [2.33], "Os": [2.49, 2.52, 2.64, 2.75, 2.75]}, "guest's nearest atoms' distances, Å": {"Os": [2.33, 2.45, 2.57, 2.57, 2.63, 2.63, 2.71, 2.71, 2.84, 2.91, 2.91]}, "guest's Bader charge, e": 1.05, "guest's Bader volume, Å³": 8.9, "guest's moment, μB": 0.0, "relaxation volume, Å³": -2.9, "atoms around the guest (x y z from it, Å)": "Os 0.00 -1.02 2.09; Os 0.00 1.45 -1.97; Os -1.36 -0.97 -1.95; Os 1.36 -0.97 -1.95; Os -1.39 2.23 0.24; Os 1.39 2.23 0.24; Os -2.69 -0.19 0.26; Os 2.69 -0.19 0.26; Os 0.00 1.47 2.43; Os 1.34 -2.57 0.26; Os -1.34 -2.57 0.26"}, "path": {"about": "Energies here are r²SCAN's with the quicker settings, over form A, which is the lowest with the final ones. These hops can be repeated without end, and each round advances the guest by 1.37 Å along [0 1 0] on average.", "forms": {"A": {"energy, eV": 0.0, "form": "The guest is on a site of Os, 0.09 Å from its centre. Empty site: Os (2.6 Å from the guest)."}}, "hops": [{"from": "A", "to": "A", "in which": "an atom of Os moves 2.68 Å", "top, eV": 2.65}, {"from": "A", "to": "A", "in which": "the guest moves 2.5 Å", "top, eV": 0.41}]}, "run_times": ["r²SCAN relaxation of the perfect supercell, in our DFT code (96 atoms): 90 s on 16 vCPUs (AMD EPYC).", "r²SCAN single points at the full cutoff, on the fine mesh with a search for lower electronic states, and on the coarse mesh, in our DFT code, 4 runs (95 to 96 atoms): 1,422 to 2,287 s each on 16 vCPUs (AMD EPYC, Intel Xeon).", "single points in PBEsol, RPBE, optB86b-vdW, in our DFT code, 4 runs (95 to 96 atoms): 238 to 2,302 s each on 8 vCPUs (AMD EPYC, Intel Xeon).", "relaxations of a reference crystal or molecule in each functional, in our DFT code, 4 runs (2 to 8 atoms): 11 to 31 s each on 8 vCPUs (AMD EPYC).", "a search for forms and paths with the learned potential PET-OMat-S 1.0, which only proposes structures (95 atoms): 241 s on 8 vCPUs (AMD EPYC).", "a stretch of the search for the lowest path, which is many r²SCAN relaxations and elastic bands, in our DFT code, 2 runs (95 atoms): 1,238 to 2,711 s each on 16 vCPUs (AMD EPYC, Intel Xeon).", "r²SCAN single points at the full cutoff, on the fine mesh with a search for lower electronic states, and on the coarse mesh, in our DFT code, 3 runs (95 atoms): 664 to 845 s each on 32 vCPUs (AMD EPYC, Intel Xeon).", "a search for single sites' forms with the learned potential PET-OMat-S 1.0, which only proposes structures, 2 runs (95 to 96 atoms): 58 to 122 s each on 4 vCPUs (AMD EPYC).", "r²SCAN relaxations of one site, in our DFT code, 2 runs (95 to 96 atoms): 135 to 220 s each on 8 vCPUs (AMD EPYC, Intel Xeon)."]}